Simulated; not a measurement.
{"formula": "Sc2CF2", "space_group": "P-3m1", "property": "point defect", "of": {"defect": "P on C's site"}, "method": {"name": "r²SCAN+rVV10 supercell at one k-point, searched from several starting structures in PBEsol, relaxed in VASP, given its energies by single points in our DFT code, corrected for its size, and set against HSE06's band edges", "program": "VASP 6.6.1 for the supercells' structures, with our DFT code for their energies, our DFT code for the band edges and the permittivity, and pydefect 0.10.1 for the correction", "known_error": "Twenty donors' levels were 0.15 eV from measured ones on average, but the seven deeper than 0.1 eV were 0.4 off and the worst 1.4; formation energies were 0.5 eV off for Schottky and Frenkel pairs, nearly all in halides, and a like calculation of neutral oxygen vacancies was 0.8 eV off. All those tests but the oxygen vacancies' had VASP's energies for the supercells, and not our DFT code's. The cells weren't relaxed again in our DFT code, which would usually change the energies only slightly."}, "notes": ["Charges from +1 to −1 were calculated, in a supercell of 90 atoms whose images lie 9.9 Å apart. There, at one mean-value k-point, away from Γ, VASP relaxed ten defect structures with PBEsol, and then, with r²SCAN+rVV10, the best at each charge that the defect held. A relaxation stops, often at its first step in the second functional, once it is predicted to gain under 4 meV more in the first or 8 meV in the second, and that gain is counted. One that runs out of steps may have up to 50 meV left. The size correction (after Kumagai and Oba) uses a static permittivity of 10 to 31 by axis.", "F₂ is taken as no richer than at 1000 K and 1 bar, and all else is at 0 K.", "The remaining notes are on the crystal's structure and ground state.", "The gap in r²SCAN+rVV10 is typically 20 to 30% too narrow, by our tests."], "caution": "Some of these results are doubtful; see the notes after them.", "values": {"host_band_gap_eV": 1.85, "stable_charges": [1, 0], "further_charges_may_be_stable": true, "transition_levels": [{"charges": "+1/0", "above_valence_band_eV": 1.84, "below_conduction_band_eV": 0.01, "kind": "probably a shallow donor"}], "formation_energy_with_fermi_level_at_valence_band_top_eV": {"+1": 0.13, "0": 1.97}, "formation_energy_with_fermi_level_in_mid_gap_eV": 1.06, "growth_for_these_energies": {"favours_the_defect": "most", "chemical_potentials_from_elements_at_0_K_eV": {"P": -3.04, "C": -1.74}, "in_equilibrium_with": ["solid ScF₃ from the Materials Project", "solid Sc₃P₂ from the Materials Project", "solid ScP from the Materials Project"]}, "unpaired_electrons": {"+1": 0, "0": 1}}, "structure": {"cell": {"a": 3.302, "c": 6.435}, "sites": [["Sc", "2d", "1/3", "2/3", 0.1954], ["C", "1a", 0, 0, 0], ["F", "2d", "1/3", "2/3", 0.6367]], "relaxed_in": "r²SCAN+rVV10", "starting_structure": "a calculated one from the Open Quantum Materials Database"}, "ground_state": {"method": "r²SCAN+rVV10", "program": "our DFT code", "energy_above_hull_meV_per_atom": 0, "magnetic_order": "none"}, "notes_on_the_results": {"notes": ["Aligned by the mean electrostatic potential, HSE06's valence-band top lies 0.21 eV below r²SCAN+rVV10's, and its conduction-band bottom 0.39 eV above r²SCAN+rVV10's, whose gap is 1.25 eV with the supercell's settings. Unless it is said below, a deep level stays put while those edges move, so its depth changes by that edge's shift.", "The formation energies and levels are from single points in our DFT code with r²SCAN+rVV10, at the same k-point, on the structures that VASP relaxed: the perfect cell's and the defect's at charges of +1, 0 and −1. The elements' energies are our DFT code's too, as the chemical potentials are. The structures, the spins and the orbitals that decide which states count are VASP's. So are r²SCAN's own gap and band edges above.", "At a charge of 0 the electron has a wide orbital made of the band's own states, so that electron's energy is counted from the conduction-band bottom, and moves with it from r²SCAN to HSE06.", "At a charge of +1, it has 6 Sc at 2.46 Å, where C had 6 Sc at 2.28 Å. At a charge of 0, with one unpaired electron, it has 6 Sc at 2.46 Å, where C had 6 Sc at 2.28 Å.", "Not every starting structure settled in the search for a distortion that traps an electron at a charge of +1, so a lower state at a charge of 0 may have been missed. At a charge of −1 the extra electrons spread widely from each of the search's usual starting structures that settled in PBEsol, whose conduction band lies too low. So four distorted starting structures were relaxed again at a k-point where that band lies 0.24 eV higher. None gave a settled structure with those electrons localised in the gap. A DX centre isn't ruled out.", "With the Fermi level at the valence-band top, the formation energy is 3.97 eV at a charge of −1. By these runs that charge is never stable, and in a larger cell the defect may not keep it.", "The level (+1/0) is probably shallow, since nearly all of its depth is the correction for the cell's size. Only the nearest neighbours are listed, so longer bonds may be left out."]}, "run_times": {"this_property": ["Our DFT code, r²SCAN single point, 2 runs (5 atoms): 3 s (726 k-points) and 4 s (196 k-points) on 4 vCPUs (AMD EPYC).", "Our DFT code, r²SCAN single point with band energies, 2 runs (5 atoms, 196 k-points): 3 s (bands at 132 k-points) and 4 s (bands at 22 k-points) on 4 vCPUs (AMD EPYC).", "Our DFT code, HSE06 single point with band energies (5 atoms, 288 k-points, bands at 1 k-point): 20 s on 16 vCPUs (Intel Xeon).", "Our DFT code, r²SCAN single point with band energies (5 atoms, 375 k-points, bands at 4 k-points): 6 s on 4 vCPUs (Intel Xeon).", "Our DFT code, r²SCAN DFPT Γ-point phonons, permittivity and Born charges with their ground state (5 atoms, 288 k-points, further k-points of its own for the field's response): 47 s on 4 vCPUs (Intel Xeon).", "pydefect, finite-size charge corrections, 10 runs: 2 to 4 s each on 4 vCPUs, summing to 29 s.", "Our DFT code, r²SCAN+rVV10 single point, 4 runs (90 atoms, 1 k-point): from 72 s to 3.7 min (spin-polarised) on 4 vCPUs (Intel Xeon), summing to 9.8 min.", "Our DFT code, r²SCAN+rVV10 single point with band energies (5 atoms, 375 k-points, bands at 4 k-points): 8 s on 4 vCPUs (Intel Xeon).", "Its runs, timed or not, include those on the perfect crystal, and any on an element, but not those behind its hull of competing phases."]}}